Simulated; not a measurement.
{"formula": "Ca(H2SO4)2(HSO4)2", "space_group": "P-1", "property": "surface energy and band edges", "of": {"face": "(0 0 1)", "termination": "HO, with O at 0.18 Å beneath it as cut"}, "method": {"name": "r²SCAN+rVV10 on a slab, with HSE06 for the band edges that are marked so", "program": "dft", "known_error": "In our tests on ten faces, ionisation energies were on average 0.4 eV off in HSE06 and 0.8 in r²SCAN, and up to 1.1 and 1.7 too low (MgO), and seven faces' affinities 0.3 and 0.4 eV off on average, and up to 0.9 and 1.2; the surface energy is untested."}, "notes": ["Layers, chains or molecules can stay where the learned potential left them, with forces under the limit, so the outer atoms' moves are unsure.", "The cut breaks no bond between nearest neighbours.", "The slab is bare and stoichiometric. A learned potential (PET-OMat) chose its cut and starting positions, from which r²SCAN+rVV10 relaxed it, with its middle held. A reconstruction may have been missed.", "The remaining notes are on the crystal's structure and ground state.", "The gap in r²SCAN+rVV10 is typically 20 to 30% too narrow, by our tests."], "caution": "Some of these results are doubtful; see the notes after them.", "values": {"surface_energy_J_per_m2": 0.1, "ionisation_energy_eV": 8.5, "electron_affinity_eV": 1.74, "ionisation_energy_hse06_eV": 9.39, "electron_affinity_hse06_eV": 1.31, "gap_at_face_eV": 6.77, "tensile_surface_stress_averaged_over_directions_N_per_m": 0.1, "outer_atoms_move_out_from_slab_middle_A": {"H": -0.08, "O": -0.06}}, "structure": {"cell": {"a": 5.262, "b": 7.854, "c": 8.13, "alpha": 88.18, "beta": 73.66, "gamma": 78.32}, "sites": [["Ca", "1a", 0, 0, 0], ["H", "2i", 0.2522, 0.0333, 0.4141], ["H", "2i", 0.2896, 0.4723, 0.6553], ["H", "2i", 0.3273, 0.5304, 0.1911], ["S", "2i", 0.0806, 0.3398, 0.26], ["S", "2i", 0.4697, 0.8205, 0.2481], ["O", "2i", 0.0325, 0.754, 0.8418], ["O", "2i", 0.1468, 0.5452, 0.6054], ["O", "2i", 0.2266, 0.464, 0.1349], ["O", "2i", 0.2594, 0.2406, 0.3489], ["O", "2i", 0.2732, 0.1276, 0.7744], ["O", "2i", 0.3482, 0.8738, 0.1101], ["O", "2i", 0.273, 0.9045, 0.4202], ["O", "2i", 0.4896, 0.6325, 0.2758]], "relaxed_in": "r²SCAN+rVV10", "starting_structure": "a calculated one from the Materials Project", "slab": {"atoms": 81, "thickness_A": 23.4, "surface_cell": {"a": 5.26, "b": 7.85, "gamma": 78.3}}}, "ground_state": {"method": "r²SCAN+rVV10", "program": "dft", "energy_above_hull_meV_per_atom": 4, "magnetic_order": "none"}, "notes_on_the_results": {"notes": ["The gap is wider than any in our tests, so the band edges may be off by more than in those.", "The remaining notes are on the crystal's structure and ground state.", "Learned potentials relaxed some other structures of this formula and put them higher, and DFT didn't calculate them, so one may still be lower."]}, "run_times": {"this_property": ["The learned potential PET-OMat, first guess at the structure, which DFT may not use (27 atoms): 12 s on 4 vCPUs (AMD EPYC).", "The learned potential PET-OMat, screening and relaxations of candidate slabs, 3 runs (at most 128 atoms): from 2.9 min (1 face) to 8.8 min (12 faces) on 16 vCPUs (Intel Xeon), summing to 17 min.", "r²SCAN+rVV10 relaxation in a fixed cell, 7 runs (cell with vacuum): from 35 s (54 atoms, 12 k-points, 8 steps) to 93 s (81 atoms, 8 k-points, 13 steps) on 16 vCPUs (AMD EPYC), summing to 7.4 min.", "r²SCAN+rVV10 single point, 13 runs: from 7 s (27 atoms, 48 k-points) to 34 s (108 atoms, 8 k-points, cell with vacuum) on 16 vCPUs (AMD EPYC), summing to 4.2 min.", "r²SCAN+rVV10 single point with band energies, 4 runs: from 5 s (27 atoms, 32 k-points, bands at 1 k-point) to 76 s (108 atoms, 8 k-points, bands at 22 k-points, cell with vacuum) on 16 vCPUs (AMD EPYC), summing to 3.8 min.", "r²SCAN+rVV10 single point with band energies (27 atoms, 18 k-points, bands at 1 k-point): 11 s on 4 vCPUs (AMD EPYC).", "HSE06 single point with band energies (27 atoms, 18 k-points, bands at 1 k-point): 13 s on 16 vCPUs (AMD EPYC).", "HSE06 single point, 3 runs (6 k-points, cell with vacuum): from 50 s (54 atoms) to 1.9 min (81 atoms) on 16 vCPUs (AMD EPYC), summing to 3.6 min.", "Together these used 9.7 vCPU-hours.", "These runs were for 4 cuts of its faces together."]}}